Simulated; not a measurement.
{"material": "amorphous SiO₂/largely crystalline HfO₂ with an oxide layer of 75% V and 25% Sr", "family": "dipole layers between amorphous silica and largely crystalline hafnia", "design": {"dopant": "V", "codopant": "Sr", "share": 25}, "added_cations_1e14_per_cm2": {"Sr": 1.81, "V": 5.44}, "method": "Learned potentials made this structure. NEP89 quenched the two films, and PET-MAD relaxed them, and then, with every mass set to 25 u, melted the middle of the stack at 5000 K, held it at 3200 K for 4.5 ps, cooled it to 1400 K in 9 ps and then to 100 K, and relaxed it. r²SCAN at 500 eV (PAW, Γ point, dipole correction) then relaxed it for up to 12 steps, towards 0.12 eV/Å. Atoms tagged 0 stayed where the potentials put them, and those tagged 2 moved as one body. The undoped stacks' and crystalline oxides' values were calculated beforehand in the DFT code, with the same PAW files. A threshold shift is the vacuum step of a blank, which is the same stack with a layer of HfO₂, less this stack's.", "check_against_measurements": "This method missed its check: for six elements, differences between mean shifts were 0.32 V off, where 0.25 was allowed and predicting no change gives 0.44. That supports a large change's direction, and not its size. The other quantities are unchecked. Measured with Sr alone, in other stacks: the most negative of five caps of unknown dose (Kirsch et al., Applied Physics Letters, 2008), whose shifts were 0.25 to 0.6 V in size (Sivasubramani et al., VLSI Symposium 2007). No measured shift was compared for V.", "limits": "There is no silicon channel, gate metal or fixed charge, and the layer was put at the interface by hand. The potentials have no explicit long-range electrostatics. PET-MAD's energies favour large dipoles more than r²SCAN's do, so it probably exaggerates differences between layers. The slab's free faces can set its gap. The melt's height is fixed by an assumed volume for each oxide, which the added thickness mostly repeats.", "note": "This is one small glass. Its step scatters from glass to glass by 0.6 to 1.2 V, depending on the layer, so only the mean of many is a prediction. A state's shares are as the DFT code divides it among the atoms, and another division would give other shares.", "zero_of_the_shifts": "The blank only adds HfO₂ to HfO₂, which should shift nothing, yet its vacuum step lies 0.26 ± 0.05 V from that of the stack with no layer, for an unknown cause. So the zero of these shifts is unsure by about that much, and those from the blank were mostly more negative than the measured ones.", "threshold_shift_of_all_cells_V": {"mean": -0.378, "standard_error": 0.071, "cells": 126, "mean_from_the_stack_with_no_layer": -0.111}, "r2SCAN": {"vacuum_step_hafnia_less_silica_eV": -2.76, "slab_gap_eV": 0.832, "highest_filled_state_shares": {"Si": 0.03, "O": 0.95, "Hf": 0.0, "V": 0.01, "Sr": 0.01}, "lowest_empty_state_shares": {"Si": 0.0, "O": 0.23, "Hf": 0.02, "V": 0.75, "Sr": 0.0}, "threshold_shift_V": 0.455, "largest_force_left_eV_per_angstrom": 0.084, "dopants": {"Sr": {"effective_coordination_number": 5.26, "oxygen_bond_angstrom": 2.501, "share_of_its_oxygens_on_Si": 0.67, "share_of_its_oxygens_on_Hf": 0.0}, "V": {"effective_coordination_number": 3.84, "oxygen_bond_angstrom": 1.715, "share_of_its_oxygens_on_Si": 0.22, "share_of_its_oxygens_on_Hf": 0.57}}, "Si_O_Si_bridges": 42, "oxygens_on_one_Si": 12, "O_O_bonds": 0}, "structure_from_the_learned_potentials": {"cell_angstrom": [10.5, 10.5, 30.0], "elements": "Si O Si Si Si O O Si O O Si O O O O O Si O Si O O O O Si O Si Si O O O O Si O O O Si Si Si O O O Si Si Si Si O Si O O O O O O Si O O Si O O O O O O O O O Si O O Si O O Hf Hf O O O O Hf O Hf O O O O O O O Hf O O O O Hf Hf O O O Hf Hf O O Hf Hf O O O Hf O O O O O O O Hf Hf O Hf O O O O O O O O Hf O Hf O Hf Hf O O Hf O Hf O Hf O Hf Hf O O O V Sr O O O O V V V O O O O V O Sr V O O O O O O", "tags": "0001010000011000011101010110001101000011101101101010110000110100111010112122212111221112112122221221222122112211222122111122111212112112212211111111111111111111111111111", "positions_angstrom": [[4.517, 4.554, 6.298], [3.075, 4.313, 6.992], [4.161, 9.939, 6.315], [6.446, 9.278, 12.246], [8.043, 7.101, 6.381], [4.244, 0.79, 10.326], [4.951, 3.144, 5.642], [3.866, 0.668, 8.796], [1.1, 3.578, 8.658], [8.564, 9.489, 8.747], [5.426, 1.963, 6.659], [9.809, 3.148, 10.592], [7.528, 8.881, 18.283], [9.339, 2.092, 8.386], [1.422, 2.11, 6.551], [8.844, 5.83, 5.784], [1.598, 0.598, 7.132], [7.35, 9.359, 13.548], [4.688, 1.351, 11.754], [7.326, 9.654, 10.925], [9.036, 8.365, 6.443], [3.429, 6.503, 11.077], [6.899, 2.22, 7.224], [2.288, 5.852, 12.039], [2.257, 0.732, 8.61], [5.054, 6.513, 11.213], [8.832, 9.67, 10.343], [7.51, 6.721, 7.878], [4.508, 1.939, 8.013], [8.569, 0.456, 6.49], [9.981, 4.127, 13.139], [10.253, 7.394, 12.097], [5.689, 4.797, 7.405], [2.49, 6.501, 13.529], [2.621, 10.382, 6.096], [6.006, 6.187, 8.177], [9.541, 4.578, 6.5], [8.461, 1.982, 7.005], [1.155, 7.144, 15.718], [5.725, 6.218, 9.759], [0.856, 6.392, 11.474], [9.264, 9.726, 7.279], [6.38, 4.016, 12.275], [9.03, 4.552, 16.485], [1.624, 3.633, 7.105], [0.948, 1.869, 12.128], [9.883, 1.825, 11.611], [5.227, 0.574, 5.844], [2.858, 4.108, 16.943], [0.638, 4.596, 6.241], [5.796, 2.564, 11.74], [5.017, 7.252, 7.456], [9.704, 0.493, 10.647], [1.763, 7.703, 14.335], [9.304, 4.631, 8.134], [4.519, 5.859, 5.307], [5.155, 7.275, 5.83], [0.322, 10.137, 7.324], [5.618, 7.892, 11.882], [3.464, 1.906, 12.632], [6.736, 7.377, 5.446], [3.932, 9.369, 17.304], [4.384, 8.617, 5.409], [4.37, 9.854, 7.955], [9.69, 8.439, 11.011], [9.02, 6.628, 12.8], [2.085, 2.775, 12.832], [8.979, 3.137, 5.983], [1.857, 5.159, 18.985], [10.008, 3.449, 9.018], [5.277, 5.191, 12.134], [2.309, 4.238, 12.134], [3.656, 2.923, 23.173], [1.867, 6.486, 20.556], [8.9, 1.512, 22.687], [3.658, 1.55, 24.647], [1.909, 4.041, 22.87], [3.625, 7.889, 20.971], [0.158, 2.926, 23.168], [7.028, 2.535, 21.012], [5.203, 1.477, 20.592], [3.75, 5.274, 20.507], [5.405, 1.512, 22.687], [3.654, 6.81, 24.618], [1.84, 2.929, 14.434], [0.279, 5.42, 21.061], [5.051, 7.513, 18.899], [1.911, 9.297, 22.859], [1.784, 5.861, 17.114], [3.533, 0.197, 20.727], [7.157, 4.371, 24.691], [0.288, 2.641, 21.11], [3.653, 4.368, 24.693], [0.16, 8.18, 23.139], [5.405, 5.519, 24.256], [8.905, 4.038, 22.876], [8.914, 3.912, 19.808], [3.663, 9.606, 24.677], [8.91, 0.256, 24.264], [0.2, 9.076, 19.28], [5.405, 4.038, 22.881], [0.159, 4.371, 24.686], [7.16, 8.177, 23.143], [3.444, 3.791, 19.007], [0.156, 6.81, 24.611], [5.402, 6.766, 22.665], [3.58, 2.698, 20.936], [9.014, 5.841, 20.547], [5.414, 9.295, 22.862], [1.909, 6.77, 22.66], [0.43, 8.083, 21.017], [0.18, 4.472, 16.704], [7.154, 1.552, 24.648], [0.161, 9.608, 24.677], [0.159, 1.552, 24.638], [9.021, 1.841, 20.594], [3.661, 8.178, 23.14], [7.154, 6.811, 24.619], [7.186, 3.695, 18.77], [6.914, 5.343, 20.199], [9.155, 7.882, 16.349], [8.101, 3.269, 16.904], [8.901, 6.767, 22.661], [7.163, 9.607, 24.682], [6.927, 7.953, 20.954], [6.552, 7.121, 16.632], [1.847, 10.194, 19.029], [1.908, 5.519, 24.249], [8.114, 1.692, 18.733], [7.154, 2.924, 23.174], [4.711, 0.446, 15.247], [5.313, 6.435, 20.644], [8.906, 5.518, 24.252], [2.079, 2.355, 18.738], [2.263, 0.779, 16.264], [5.412, 0.256, 24.266], [1.913, 1.514, 22.685], [1.551, 2.638, 16.335], [8.909, 9.296, 22.86], [1.912, 0.256, 24.263], [10.402, 0.289, 20.397], [1.769, 1.291, 20.451], [3.535, 9.179, 19.292], [5.488, 10.172, 19.511], [5.308, 2.688, 18.968], [6.92, 3.85, 13.795], [8.939, 1.098, 17.208], [9.482, 10.011, 14.267], [5.378, 4.985, 18.031], [8.664, 5.22, 15.098], [8.92, 1.527, 12.864], [5.384, 0.063, 12.454], [6.956, 9.305, 19.825], [8.63, 4.93, 13.271], [5.156, 6.559, 17.409], [9.755, 10.219, 17.821], [7.766, 4.561, 11.652], [8.341, 5.521, 17.681], [7.915, 0.468, 16.091], [3.45, 10.126, 15.832], [10.212, 1.804, 16.282], [6.766, 1.439, 14.183], [8.22, 7.361, 17.498], [3.692, 6.597, 16.612], [0.526, 8.237, 13.334], [1.839, 7.675, 18.782], [7.832, 10.433, 20.614], [2.729, 8.974, 14.628], [9.321, 7.314, 19.096]]}, "structure_after_r2SCAN": {"cell_angstrom": [10.5, 10.5, 30.0], "elements": "Si O Si Si Si O O Si O O Si O O O O O Si O Si O O O O Si O Si Si O O O O Si O O O Si Si Si O O O Si Si Si Si O Si O O O O O O Si O O Si O O O O O O O O O Si O O Si O O Hf Hf O O O O Hf O Hf O O O O O O O Hf O O O O Hf Hf O O O Hf Hf O O Hf Hf O O O Hf O O O O O O O Hf Hf O Hf O O O O O O O O Hf O Hf O Hf Hf O O Hf O Hf O Hf O Hf Hf O O O V Sr O O O O V V V O O O O V O Sr V O O O O O O", "tags": "0001010000011000011101010110001101000011101101101010110000110100111010112122212111221112112122221221222122112211222122111122111212112112212211111111111111111111111111111", "positions_angstrom": [[4.517, 4.554, 6.298], [3.075, 4.313, 6.992], [4.161, 9.939, 6.315], [6.453, 9.312, 12.226], [8.043, 7.101, 6.381], [4.247, 0.806, 10.324], [4.951, 3.144, 5.642], [3.866, 0.668, 8.796], [1.1, 3.578, 8.658], [8.564, 9.489, 8.747], [5.426, 1.963, 6.659], [9.804, 3.164, 10.594], [7.55, 8.917, 18.189], [9.339, 2.092, 8.386], [1.422, 2.11, 6.551], [8.844, 5.83, 5.784], [1.598, 0.598, 7.132], [7.339, 9.359, 13.539], [4.703, 1.39, 11.733], [7.357, 9.705, 10.931], [9.036, 8.365, 6.443], [3.442, 6.552, 11.042], [6.899, 2.22, 7.224], [2.31, 5.877, 11.986], [2.257, 0.732, 8.61], [5.064, 6.554, 11.191], [8.851, 9.699, 10.324], [7.51, 6.721, 7.878], [4.508, 1.939, 8.013], [8.569, 0.456, 6.49], [9.992, 4.161, 13.084], [10.285, 7.416, 12.035], [5.689, 4.797, 7.405], [2.502, 6.513, 13.487], [2.621, 10.382, 6.096], [6.006, 6.187, 8.177], [9.541, 4.578, 6.5], [8.461, 1.982, 7.005], [1.182, 7.226, 15.656], [5.74, 6.212, 9.762], [0.874, 6.4, 11.42], [9.264, 9.726, 7.279], [6.383, 4.072, 12.248], [9.063, 4.612, 16.4], [1.624, 3.633, 7.105], [0.968, 1.902, 12.116], [9.905, 1.847, 11.599], [5.227, 0.574, 5.844], [2.901, 4.181, 16.864], [0.638, 4.596, 6.241], [5.8, 2.618, 11.722], [5.017, 7.252, 7.456], [9.73, 0.51, 10.649], [1.796, 7.747, 14.26], [9.304, 4.631, 8.134], [4.519, 5.859, 5.307], [5.155, 7.275, 5.83], [0.322, 10.137, 7.324], [5.615, 7.944, 11.841], [3.485, 1.942, 12.625], [6.736, 7.377, 5.446], [3.943, 9.399, 17.219], [4.384, 8.617, 5.409], [4.37, 9.854, 7.955], [9.722, 8.467, 10.968], [9.048, 6.667, 12.743], [2.11, 2.819, 12.787], [8.979, 3.137, 5.983], [1.89, 5.22, 18.897], [10.008, 3.449, 9.018], [5.291, 5.259, 12.152], [2.342, 4.265, 12.067], [3.669, 2.971, 23.075], [1.882, 6.546, 20.457], [8.913, 1.56, 22.59], [3.672, 1.599, 24.55], [1.922, 4.089, 22.773], [3.637, 7.942, 20.88], [0.171, 2.974, 23.07], [7.05, 2.592, 20.921], [5.224, 1.536, 20.494], [3.77, 5.332, 20.421], [5.418, 1.56, 22.589], [3.667, 6.858, 24.52], [1.867, 3.016, 14.383], [0.295, 5.484, 20.958], [5.08, 7.569, 18.799], [1.924, 9.346, 22.761], [1.816, 5.927, 17.027], [3.558, 0.26, 20.633], [7.17, 4.419, 24.594], [0.309, 2.698, 21.014], [3.666, 4.416, 24.595], [0.173, 8.229, 23.041], [5.418, 5.567, 24.159], [8.918, 4.086, 22.778], [8.934, 3.964, 19.716], [3.676, 9.655, 24.579], [8.923, 0.304, 24.167], [0.217, 9.136, 19.185], [5.418, 4.087, 22.783], [0.172, 4.419, 24.588], [7.173, 8.225, 23.046], [3.475, 3.857, 18.908], [0.169, 6.859, 24.513], [5.415, 6.814, 22.567], [3.604, 2.755, 20.846], [9.033, 5.89, 20.444], [5.427, 9.343, 22.764], [1.922, 6.818, 22.563], [0.44, 8.146, 20.923], [0.207, 4.54, 16.636], [7.167, 1.601, 24.551], [0.174, 9.656, 24.579], [0.172, 1.6, 24.54], [9.041, 1.895, 20.496], [3.674, 8.226, 23.043], [7.167, 6.859, 24.522], [7.209, 3.747, 18.678], [6.928, 5.395, 20.117], [9.18, 7.934, 16.257], [8.15, 3.319, 16.819], [8.914, 6.815, 22.564], [7.176, 9.656, 24.585], [6.926, 8.016, 20.858], [6.588, 7.17, 16.514], [1.865, 10.256, 18.951], [1.921, 5.567, 24.152], [8.127, 1.742, 18.643], [7.167, 2.973, 23.076], [4.819, 0.416, 15.186], [5.329, 6.486, 20.546], [8.92, 5.567, 24.154], [2.115, 2.417, 18.642], [2.371, 0.867, 16.158], [5.425, 0.305, 24.168], [1.926, 1.562, 22.588], [1.597, 2.698, 16.273], [8.922, 9.344, 22.762], [1.925, 0.305, 24.165], [10.42, 0.351, 20.299], [1.791, 1.349, 20.353], [3.549, 9.235, 19.199], [5.509, 10.234, 19.418], [5.334, 2.741, 18.872], [6.951, 3.904, 13.756], [8.965, 1.153, 17.123], [9.476, 9.988, 14.182], [5.401, 5.055, 17.942], [8.685, 5.294, 15.028], [8.953, 1.552, 12.861], [5.415, 0.114, 12.436], [6.968, 9.357, 19.722], [8.65, 4.975, 13.207], [5.183, 6.622, 17.303], [9.761, 10.266, 17.747], [7.768, 4.605, 11.608], [8.367, 5.575, 17.602], [7.961, 0.524, 15.994], [3.509, 10.159, 15.738], [10.272, 1.855, 16.247], [6.803, 1.499, 14.112], [8.235, 7.404, 17.393], [3.725, 6.659, 16.503], [0.566, 8.266, 13.261], [1.858, 7.738, 18.69], [7.863, 10.469, 20.509], [2.769, 9.02, 14.543], [9.336, 7.362, 18.997]]}, "run_times": ["melt and quench of 2 cells with the learned potential PET-MAD, 64 runs (169 atoms): 2,301 to 7,429 s each on 4 vCPUs (AMD EPYC, Intel Xeon).", "r²SCAN relaxation, 128 runs (169 atoms): 111 to 795 s each on 16 vCPUs (AMD EPYC, Intel Xeon).", "HSE06 single point, 4 runs (169 atoms): 723 to 1,147 s each on 16 vCPUs (AMD EPYC, Intel Xeon)."]}